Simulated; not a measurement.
{"formula": "Sr3Al2Ge4", "space_group": "C2/m", "property": "relaxed structure and formation energy", "method": {"name": "r²SCAN", "program": "dft", "known_error": "On alloys and other crystals with few anions or none in our tests, it missed measured formation enthalpies by 0.05 eV per atom and volumes by 1.5% on average."}, "notes": ["A learned potential took the relaxation's first steps, and DFT finished it. No distortion of lower symmetry was looked for, except any that an order of spins or orbitals brings, so the crystal may be unstable against one.", "The hull is built from a list of measured and predicted phases of these elements, in the same method. Most of those were relaxed by a learned potential and then loosely by DFT, which in a few left the potential's cell as it was.", "A label such as Sr1 counts that element's sites, in the structure's order.", "The formation energy is relative to fcc Sr (ferromagnetic in r²SCAN, unlike the real metal; the moments lower it by about 8 meV per atom), fcc Al and diamond Ge.", "Our list of phases has no other structure of this formula, so none was compared."], "caution": "Some of these results are doubtful; see the notes after them.", "values": {"formation_energy_eV_per_atom": -0.593, "energy_above_hull_meV_per_atom": 0, "cohesive_energy_eV_per_atom": 3.71, "band_gap_eV": 0.0, "states_at_fermi_level_per_eV_per_atom": 0.019, "unenhanced_sommerfeld_coefficient_mJ_per_K2_per_mol_of_atoms": 0.04, "density_g_per_cm3": 4.56, "volume_Å3_per_atom": 24.57, "magnetic_order": "none", "dimensions_of_bonding": 3, "is_polar": false, "nearest_neighbours_Å": {"Al–Ge": 2.52, "Ge–Ge": 2.64, "Sr–Ge": 3.08}, "neighbours": {"Sr1": "6 Ge (2 at 3.26 and 4 at 3.31 Å) [octahedron, angles 78 to 102°; 2 more Ge at 3.87 Å]", "Sr2": "7 Ge (1 at 3.08, 2 at 3.30 and 4 at 3.36 Å), 3 Al (2 at 3.30 and 1 at 3.63 Å) and 1 Sr at 3.45 Å [1 more Ge at 3.95 Å]", "Al": "4 Ge (2 at 2.52, 1 at 2.65 and 1 at 2.66 Å), 2 Al at 3.25 Å and 3 Sr (2 at 3.30 and 1 at 3.63 Å)", "Ge1": "3 Al (2 at 2.52 and 1 at 2.66 Å) and 5 Sr (1 at 3.26, 2 at 3.30 and 2 at 3.36 Å) [1 more Sr at 3.95 Å]", "Ge2": "2 Ge at 2.64 Å, 1 Al at 2.65 Å and 5 Sr (1 at 3.08, 2 at 3.31 and 2 at 3.36 Å) [1 more Sr at 3.87 Å]"}, "lowest_mixture_of_other_formulas": [{"formula": "SrAl2Ge2", "space_group": "P-3m1", "share_of_atoms": 0.556, "formation_energy_eV_per_atom": -0.489, "structure_is_from": "the Materials Project"}, {"formula": "SrGe", "space_group": "Cmcm", "share_of_atoms": 0.444, "formation_energy_eV_per_atom": -0.721, "structure_is_from": "the Materials Project"}], "energy_above_that_mixture_meV_per_atom": -1}, "structure": {"cell": {"a": 12.733, "b": 4.176, "c": 8.881, "beta": 110.51}, "sites": [["Sr", "2a", 0, 0, 0], ["Sr", "4i", 0.395, 0, 0.3138], ["Al", "4i", 0.2946, 0, 0.649], ["Ge", "4i", 0.1077, 0, 0.3912], ["Ge", "4i", 0.2882, 0, 0.9444]], "relaxed_in": "r²SCAN", "before_relaxation": {"source": "a calculated one from the Materials Project", "space_group": "C2/m", "cell": {"a": 12.721, "b": 4.179, "c": 8.872, "beta": 110.43}, "sites": [["Sr", "2a", 0, 0, 0], ["Sr", "4i", 0.3947, 0, 0.3136], ["Al", "4i", 0.2948, 0, 0.6489], ["Ge", "4i", 0.108, 0, 0.3916], ["Ge", "4i", 0.2881, 0, 0.944]]}}, "notes_on_the_results": {"notes": ["The states at the Fermi level are averaged over about 0.1 eV. The mesh of k-points doesn't resolve so few, so they and the Sommerfeld coefficient are only rough.", "The relaxed crystal is itself among the listed phases, one from the Materials Project, and the Materials Project or the COD lists a sample in its space group.", "No moments survive from a start with parallel spins.", "It has no gap, as the valence and conduction bands overlap, by at least 0.13 eV.", "Its bands, in r²SCAN, touch or overlap only slightly, and that functional can close a real gap."]}, "run_times": {"relaxation_and_ground_state": ["r²SCAN single point, 4 runs (9 atoms): from 3 s (60 k-points, light settings) to 14 s (60 k-points, spin-polarised) on 4 vCPUs (AMD EPYC), summing to 34 s.", "r²SCAN relaxation, 2 runs (9 atoms): 11 s (200 k-points, 3 steps) and 24 s (108 k-points, 5 steps) on 16 vCPUs (AMD EPYC).", "r²SCAN single point with band energies (9 atoms, 108 k-points, bands at 180 k-points): 17 s on 16 vCPUs (AMD EPYC).", "r²SCAN single point with band energies, 2 runs (9 atoms, 108 k-points, bands at 19 k-points): 10 to 16 s each on 4 vCPUs.", "Together these used 18 vCPU-minutes."]}}